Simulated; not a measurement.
{"formula": "Zr6Ir7Ga16", "space_group": "Fm-3m", "property": "Bader charges", "method": {"name": "r²SCAN, with Bader's analysis of the density", "program": "our DFT code", "known_error": "In our tests on over 100 crystals, our DFT code's and VASP's mean charges of an element differed by 0.01 e in the median, and by about 0.3 e at most, in perchlorates, where our DFT code's match a calculation with all the electrons."}, "notes": ["Sites are numbered by element in the order of the structure's list, and are given only where an element's atoms differ by 0.05 e or more.", "A Bader charge is not an oxidation state: in a salt it's usually smaller, and in an alloy it also counts how the atoms share the space.", "Our own script averages the atoms' charges, and gives any maximum of the density on a bond between two like atoms of a non-metal or metalloid to those atoms.", "Electrons between the atoms, as in an electride, count as an atom's unless the density has a maximum there.", "The values leave out spin–orbit coupling."], "structure": {"cell": {"a": 12.337}, "sites": [["Zr", "24e", 0.3048, 0, 0], ["Ir", "4a", 0, 0, 0], ["Ir", "24d", 0, 0.25, 0.25], ["Ga", "32f", 0.1227, 0.1227, 0.1227], ["Ga", "32f", 0.3451, 0.3451, 0.3451]], "relaxed_in": "r²SCAN", "starting_structure": "a calculated one from the Materials Project"}, "values": {"mean_charges_e": {"Zr": 1.43, "Ir": -1.63, "Ga": 0.18}, "charges_of_unlike_sites_e": {"Ir1": -1.48, "Ir2": -1.65, "Ga1": 0.43, "Ga2": -0.08}, "mean_basin_volumes_Å3": {"Zr": 15.1, "Ir": 22.0, "Ga": 14.0}}, "ground_state": {"method": "r²SCAN", "program": "our DFT code", "energy_above_hull_meV_per_atom": 54, "magnetic_order": "none"}, "run_times": {"this_property": ["Our DFT code, r²SCAN single point with Bader charges (29 atoms, 6×6×6 k-mesh): 26 s on 16 vCPUs (AMD EPYC)."]}}